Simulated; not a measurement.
{"formula": "EuAcMg2", "space_group": "P4/mmm", "property": "electric field gradients and quadrupole couplings", "method": {"name": "r²SCAN", "program": "dft", "known_error": "In our tests on 74 crystals, none a known magnet or with a U, 83 quadrupole couplings lay typically 10% from the measured ones, but small ones can be far off, and in four salts with nearly degenerate d orbitals Fe's Mössbauer splittings were mostly 1.6 to 3 times too large."}, "notes": ["The gradients are for atoms at rest. Vzz is the tensor's principal value of largest size. A coupling is the size of eQVzz/h, for the isotope's tabulated quadrupole moment Q (Stone, IAEA, INDC(NDS)-0833, 2021).", "Spin–orbit coupling is left out, which can move the gradients at and beside Eu. In our tests it moved some heavy elements' by next to nothing, and Bi's in Bi₂Se₃ by over half.", "We haven't compared a gradient at Eu with measurement, so the known error doesn't cover it.", "We haven't compared a gradient at Ac with measurement, so the known error doesn't cover it.", "The gradients are those of the magnetic state, whose order, uneven filling of the orbitals or slight distortion can give a site a gradient or an asymmetry that the structure's symmetry forbids. Where it makes a site's atoms differ, the largest is given. An NQR line leaves out the hyperfine field of that order, which would split it.", "The remaining notes are on the crystal's structure and ground state.", "r²SCAN puts Eu's filled 4f levels too high, which narrows the gap of a compound of divalent Eu or closes it, and its volume can be 5% too small.", "r²SCAN can choose the wrong magnetic order in a metal."], "caution": "Some of these results are doubtful; see the notes after them.", "structure": {"cell": {"a": 5.765, "c": 4.118}, "sites": [["Eu", "1a", 0, 0, 0], ["Ac", "1c", 0.5, 0.5, 0], ["Mg", "2e", 0, 0.5, 0.5]], "relaxed_in": "r²SCAN", "starting_structure": "a calculated one from the Alexandria database"}, "values": {"sites": {"Eu": {"Vzz_1e21_V_per_m2": 0.61, "asymmetry": 0.0, "isotope": "151Eu", "quadrupole_coupling_size_MHz": 13.4, "highest_NQR_line_MHz": 4.03}, "Ac": {"Vzz_1e21_V_per_m2": -0.91, "asymmetry": 0.0}, "Mg": {"Vzz_1e21_V_per_m2": -0.15, "asymmetry": 0.1, "Vzz_axis": "at right angles to c", "isotope": "25Mg", "quadrupole_coupling_size_MHz": 0.703, "highest_NQR_line_MHz": 0.21}}}, "ground_state": {"method": "r²SCAN", "program": "dft", "energy_above_hull_meV_per_atom": 15, "magnetic_order": "antiferromagnetic"}, "notes_on_the_results": {"notes": ["Among the atoms of Mg, Vzz lies along 2 different directions.", "At Eu and Ac, a coarser mesh of k-points may change the gradient by up to a quarter, or by 0.04 × 10²¹ V/m² where it is small."]}, "run_times": {"this_property": ["r²SCAN single point with electric field gradients, 2 runs (8 atoms, spin-polarised): 23 s (9×9×9 k-mesh) and 47 s (1,372 k-points) on 16 vCPUs (Intel Xeon)."]}}